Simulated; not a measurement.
{"film": "amorphous In–Ga–Zn oxide (In:Ga:Zn = 4:1:1)", "defect": "none", "method": "Plane-wave PAW DFT in VASP 6.6.1, with the potentials In_d, Ga_d_GW, Zn, O and H, at 450 eV, in a periodic amorphous cell of about 72 metal atoms, made self-consistent at the one k-point (¼, ¼, ¼). Each run begins with a rough one in PBEsol, which in a charged cell gives a BRMIX warning, as it starts from neutral atoms. Every run is a single point at a structure that r²SCAN relaxed in our DFT code, in a cell that a learned potential had quenched. r²SCAN and LAK are meta-GGAs, and HSE06 is a screened hybrid. A shift is a core electron's binding energy, as XPS sees it, less its element's mean in the perfect cell. An initial-state shift has no hole, and is that of the depth of r²SCAN's 1s level, for the metals too. A shift with the hole comes from the cost in total energy of taking an electron from one atom's O 1s, In 3d, Ga 2p or Zn 2p shell and out of the cell, while the valence electrons relax, without spin, and the atoms and the other core electrons are held. That cost less the 1s level's depth is set against its mean over eight O, or two atoms of that metal, drawn at random from the perfect cell, and the difference is added to the initial-state shift. So a cell's drawn atoms of one element have the same mean shift in every method, and the methods' agreement on the metals is partly by construction. The crystals were relaxed in r²SCAN in VASP, and then run likewise. In, Ga and Zn count as bonded to O within 2.65, 2.35 and 2.5 Å, and to H within 2.45, 2.2 and 2.25, and H to O within 1.3.", "film's_making": "The film is modelled by 7 cubic, periodic and stoichiometric cells of 174 atoms, with no surface and no hydrogen of their own. A learned potential cooled each from a melt, at 10 K/ps from 1,900 to 700 K, at no pressure. 1 more of this film's cells was dropped for beginning to crystallise. r²SCAN relaxed the cells to zero pressure, though a cube keeps a shear stress of about 1 GPa, and aged them: it put a vacancy (neutral, and +2) or a proton at each O, or a hydride beside each metal atom, relaxed, undid that and relaxed again, and kept any form that was over 0.04 eV lower with no O–O or metal–metal bond. A wider search can still find lower ones. A sputtered or ALD film isn't made so, and its structure may differ.", "known_errors": "An initial-state shift can have the wrong sign beside a defect: in our first 450 or so defects, r²SCAN's hole added 0.4 to 1.0 eV at a hydroxyl, and took 0.3 to 1.0 eV from a metal with trapped electrons, 0.2 ± 0.1 from a hydride's metal and 0.1 ± 0.2 from an O beside a vacancy. Beside a charged defect that was alone, with no free carriers, the shifts would be roughly 0.2 eV higher for each positive charge and lower for each negative one, which can be 100% of them, and that isn't added. The few drawn atoms leave the zero of the shifts with a hole unsure by about 0.04 eV, or 8% of a shift of 0.5 eV. In five defects' cells, a cutoff of 600 eV or four k-points moved r²SCAN's shifts by at most 0.01 eV, or 2% of their mean size. Between gases, such shifts were within about 5% of those of PySCF with all electrons, though each metal had only two or three gases. No larger cell was tried, and no second code has repeated a film.", "lab_check": "Against hydroxyls' measured O 1s shifts in eight crystalline hydroxides and oxyhydroxides, r²SCAN's were 14% (0.16 eV) off on average, mostly too small, which passes our bar of 25%. LAK's and HSE06's were 12% off. In amorphous InGaZnO₄, ZnGa₂O₄ and ZnAl₂O₄, seven separations of O 1s from a metal's line, less the same in that metal's own oxide, were 92% (0.23 eV) off in r²SCAN, which misses that bar, though the sources themselves scatter by 0.1 to 0.3 eV. The shifts of metal–metal bonds in GaSe and InSe had the right sign and were 33% too small, but are too few for a test. No shift at a vacancy or a hydride was checked.", "summary_of": "XPS shifts", "density_g/cm³": 6.37, "cells": 7, "the Ga 2p shift of an atom drawn at random, with the hole, in eV": {"values": 14, "mean": {"r²SCAN": 0.01, "LAK": 0.01, "HSE06": 0.01}, "standard_deviation": {"r²SCAN": 0.19, "LAK": 0.19, "HSE06": 0.19}, "least": {"r²SCAN": -0.36, "LAK": -0.37, "HSE06": -0.37}, "most": {"r²SCAN": 0.34, "LAK": 0.36, "HSE06": 0.35}, "mean_by_the_atom's_neighbours,_or_for_a_hydroxyl's_H_by_its_O's": {"4 O (8 values)": {"r²SCAN": 0.03, "LAK": 0.03, "HSE06": 0.03}, "5 O (5 values)": {"r²SCAN": -0.01, "LAK": -0.01, "HSE06": -0.01}}}, "the In 3d shift of an atom drawn at random, with the hole, in eV": {"values": 14, "mean": {"r²SCAN": 0.06, "LAK": 0.06, "HSE06": 0.06}, "standard_deviation": {"r²SCAN": 0.27, "LAK": 0.27, "HSE06": 0.27}, "least": {"r²SCAN": -0.49, "LAK": -0.49, "HSE06": -0.5}, "most": {"r²SCAN": 0.61, "LAK": 0.63, "HSE06": 0.64}, "mean_by_the_atom's_neighbours,_or_for_a_hydroxyl's_H_by_its_O's": {"5 O (5 values)": {"r²SCAN": 0.12, "LAK": 0.12, "HSE06": 0.12}, "6 O (7 values)": {"r²SCAN": -0.01, "LAK": 0.0, "HSE06": -0.01}}}, "the O 1s shift of an atom drawn at random, with the hole, in eV": {"values": 56, "mean": {"r²SCAN": 0.03, "LAK": 0.03, "HSE06": 0.03}, "standard_deviation": {"r²SCAN": 0.36, "LAK": 0.36, "HSE06": 0.37}, "least": {"r²SCAN": -0.84, "LAK": -0.86, "HSE06": -0.85}, "most": {"r²SCAN": 0.92, "LAK": 0.93, "HSE06": 0.97}, "mean_by_the_atom's_neighbours,_or_for_a_hydroxyl's_H_by_its_O's": {"In2Ga (9 values)": {"r²SCAN": 0.05, "LAK": 0.06, "HSE06": 0.05}, "In2GaZn (3 values)": {"r²SCAN": 0.34, "LAK": 0.34, "HSE06": 0.35}, "In2Zn2 (3 values)": {"r²SCAN": 0.09, "LAK": 0.07, "HSE06": 0.07}, "In3 (6 values)": {"r²SCAN": -0.39, "LAK": -0.38, "HSE06": -0.39}, "In3Ga (4 values)": {"r²SCAN": 0.37, "LAK": 0.38, "HSE06": 0.39}, "In3Zn (12 values)": {"r²SCAN": -0.12, "LAK": -0.13, "HSE06": -0.12}, "In4 (8 values)": {"r²SCAN": -0.1, "LAK": -0.1, "HSE06": -0.09}, "InGaZn (3 values)": {"r²SCAN": 0.39, "LAK": 0.4, "HSE06": 0.39}}}, "the Zn 2p shift of an atom drawn at random, with the hole, in eV": {"values": 14, "mean": {"r²SCAN": -0.08, "LAK": -0.08, "HSE06": -0.08}, "standard_deviation": {"r²SCAN": 0.22, "LAK": 0.22, "HSE06": 0.23}, "least": {"r²SCAN": -0.36, "LAK": -0.35, "HSE06": -0.37}, "most": {"r²SCAN": 0.29, "LAK": 0.29, "HSE06": 0.31}, "mean_by_the_atom's_neighbours,_or_for_a_hydroxyl's_H_by_its_O's": {"4 O (8 values)": {"r²SCAN": 0.0, "LAK": -0.01, "HSE06": 0.01}, "5 O (6 values)": {"r²SCAN": -0.18, "LAK": -0.17, "HSE06": -0.19}}}, "the binding energy of O 1s less Ga 2p's, less the same in crystalline β-Ga₂O₃, in eV": {"values": 7, "mean": {"r²SCAN": -0.44, "LAK": -0.43, "HSE06": -0.43}, "standard_deviation": {"r²SCAN": 0.08, "LAK": 0.09, "HSE06": 0.09}, "least": {"r²SCAN": -0.57, "LAK": -0.53, "HSE06": -0.56}, "most": {"r²SCAN": -0.32, "LAK": -0.27, "HSE06": -0.31}}, "the binding energy of O 1s less In 3d's, less the same in crystalline In₂O₃, in eV": {"values": 7, "mean": {"r²SCAN": 0.0, "LAK": 0.0, "HSE06": -0.02}, "standard_deviation": {"r²SCAN": 0.07, "LAK": 0.07, "HSE06": 0.07}, "least": {"r²SCAN": -0.09, "LAK": -0.07, "HSE06": -0.09}, "most": {"r²SCAN": 0.13, "LAK": 0.14, "HSE06": 0.12}}, "the binding energy of O 1s less Zn 2p's, less the same in crystalline ZnO, in eV": {"values": 7, "mean": {"r²SCAN": -0.53, "LAK": -0.51, "HSE06": -0.48}, "standard_deviation": {"r²SCAN": 0.08, "LAK": 0.09, "HSE06": 0.07}, "least": {"r²SCAN": -0.69, "LAK": -0.7, "HSE06": -0.63}, "most": {"r²SCAN": -0.47, "LAK": -0.42, "HSE06": -0.42}}}